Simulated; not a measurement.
{"formula": "KNa2CoO4", "space_group": "I-42m", "property": "Bader charges", "method": {"name": "r²SCAN+U (U = 2.3 eV on Co), with Bader's analysis of the density", "program": "our DFT code", "known_error": "In our tests on over 100 crystals, our DFT code's and VASP's mean charges of an element differed by 0.01 e in the median, and by about 0.3 e at most, in perchlorates, where our DFT code's match a calculation with all the electrons."}, "notes": ["A Bader charge is not an oxidation state: in a salt it's usually smaller, and in an alloy it also counts how the atoms share the space.", "Our own script averages the atoms' charges, and gives any maximum of the density on a bond between two like atoms of a non-metal or metalloid to those atoms.", "The remaining notes are on the crystal's structure and ground state.", "In our tests on oxides, the gap in r²SCAN with a U missed measured ones by 0.5 eV on average, and was about as often too wide as too narrow.", "r²SCAN+U can choose the wrong magnetic order, or give one to a crystal that really has none."], "structure": {"cell": {"a": 5.805, "c": 6.905}, "sites": [["K", "2a", 0, 0, 0], ["Na", "4d", 0, 0.5, 0.25], ["Co", "2b", 0, 0, 0.5], ["O", "8i", 0.186, 0.186, 0.3818]], "relaxed_in": "r²SCAN+U (U = 2.3 eV on Co)", "starting_structure": "a calculated one from the Alexandria database"}, "values": {"mean_charges_e": {"K": 0.84, "Na": 0.88, "Co": 1.72, "O": -1.08}, "mean_basin_volumes_Å3": {"K": 18.7, "Na": 9.0, "Co": 8.7, "O": 17.8}}, "ground_state": {"method": "r²SCAN+U", "program": "our DFT code", "energy_above_hull_meV_per_atom": 90, "magnetic_order": "antiferromagnetic"}, "run_times": {"this_property": ["Our DFT code, r²SCAN+U single point with Bader charges (32 atoms, 5×5×5 k-mesh, spin-polarised): 83 s on 16 vCPUs (Intel Xeon)."]}}